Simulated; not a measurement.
{"material": "amorphous SiO₂/largely crystalline HfO₂ with an oxide layer of 50% La and 50% Lu, at 3.6×10¹⁴ cations/cm²", "family": "thinner and thicker dipole layers between amorphous silica and largely crystalline hafnia", "design": {"dopant": "Lu", "codopant": "La", "share": 50, "cations": 4}, "added_cations_1e14_per_cm2": {"La": 1.81, "Lu": 1.81}, "method": "Learned potentials made this structure. NEP89 quenched the two films, and PET-MAD relaxed them, and then, with every mass set to 25 u, melted the middle of the stack at 5000 K, held it at 3200 K for 4.5 ps, cooled it to 1400 K in 9 ps and then to 100 K, and relaxed it. r²SCAN at 500 eV (PAW, Γ point, dipole correction) then relaxed it for up to 12 steps, towards 0.12 eV/Å. Atoms tagged 0 stayed where the potentials put them, and those tagged 2 moved as one body. The undoped stacks' and crystalline oxides' values were calculated beforehand in the DFT code, with the same PAW files. A threshold shift is the vacuum step of a blank, which is the same stack with a layer of HfO₂, less this stack's. The blank's layer has as many cations as this one. What HSE06 adds to the blank is taken from a blank with eight. No cell was tested for whether bonds still join the silica to the hafnia.", "check_against_measurements": "At this dose the method failed its check. With La, Al and Y, mean shifts from the blank were 0.165 V off, where predicting no shift gives 0.166, though the three came out in the measured order. From the stack with no layer, which wasn't the check's zero, they were 0.05 V off. The measured values were interpolated or scaled from other doses, and the other elements and quantities are unchecked at this one. Measured with La alone, in other stacks: −55 mV for each 10¹⁴/cm² (Suarez-Segovia et al., IEEE Electron Device Letters), and −0.35 V from a cap of unknown dose (Sato et al., VLSI Symposium 2008). No measured shift was compared for Lu.", "limits": "There is no silicon channel, gate metal or fixed charge, and the layer was put at the interface by hand. The potentials have no explicit long-range electrostatics. PET-MAD's energies favour large dipoles more than r²SCAN's do, so it probably exaggerates differences between layers. The slab's free faces can set its gap. The melt's height is fixed by an assumed volume for each oxide, which the added thickness mostly repeats.", "note": "This is one small glass. Its step scatters from glass to glass by 0.6 to 1.2 V, depending on the layer, so only the mean of many is a prediction. A state's shares are as the DFT code divides it among the atoms, and another division would give other shares.", "zero_of_the_shifts": "The blank only adds HfO₂ to HfO₂, which should shift nothing, yet its vacuum step lies 0.21 ± 0.05 V from that of the stack with no layer, for an unknown cause. So the zero of these shifts is unsure by about that much, and those from the blank were mostly more negative than the measured ones.", "threshold_shift_of_all_cells_V": {"mean": -0.319, "standard_error": 0.07, "cells": 128, "mean_from_the_stack_with_no_layer": -0.106}, "r2SCAN": {"vacuum_step_hafnia_less_silica_eV": 0.128, "slab_gap_eV": 3.608, "highest_filled_state_shares": {"Si": 0.0, "O": 0.96, "Hf": 0.04, "Lu": 0.0, "La": 0.0}, "lowest_empty_state_shares": {"Si": 0.05, "O": 0.53, "Hf": 0.33, "Lu": 0.01, "La": 0.08}, "threshold_shift_V": -1.474, "largest_force_left_eV_per_angstrom": 0.115, "dopants": {"La": {"effective_coordination_number": 4.8, "oxygen_bond_angstrom": 2.426, "share_of_its_oxygens_on_Si": 0.42, "share_of_its_oxygens_on_Hf": 0.83}, "Lu": {"effective_coordination_number": 5.55, "oxygen_bond_angstrom": 2.184, "share_of_its_oxygens_on_Si": 0.75, "share_of_its_oxygens_on_Hf": 0.5}}, "Si_O_Si_bridges": 41, "oxygens_on_one_Si": 14, "O_O_bonds": 0}, "structure_from_the_learned_potentials": {"cell_angstrom": [10.5, 10.5, 28.0], "elements": "Si O Si O O Si Si O Si O O O O Si O Si O O O O Si O Si O O Si Si Si O O O O Si O O Si O O O Si O O O Si O Si O O O O O O O Si Si O O O O O O O Si Si Si O Si O O Si O O Hf Hf Hf Hf Hf O O O Hf Hf O Hf Hf O O O O O O Hf O O O O O O Hf Hf O Hf O O O O O O Hf O O O Hf O Hf O Hf Hf O O O O O Hf O Hf O O O O O Hf Hf O Hf Hf O O O O O O O O O Lu O O Lu O O O La La", "tags": "1111001010010000000001011110000101010010101000101011001100011111111100112221222221112211211212121111121211121212221211212212121212211221211121221111111111", "positions_angstrom": [[7.838, 5.124, 8.984], [2.872, 1.636, 12.255], [2.294, 0.918, 13.637], [3.78, 9.823, 16.873], [0.617, 8.298, 5.832], [5.634, 7.336, 8.512], [0.884, 5.944, 12.15], [6.863, 6.361, 8.962], [7.4, 2.029, 13.857], [8.092, 10.269, 7.908], [0.619, 5.64, 5.967], [5.292, 8.188, 9.83], [3.835, 1.949, 5.341], [0.667, 4.243, 6.797], [4.625, 6.351, 7.686], [8.202, 0.136, 6.313], [4.425, 3.103, 7.583], [7.179, 9.641, 5.501], [0.771, 4.534, 8.396], [8.822, 2.155, 8.542], [4.677, 1.736, 8.421], [2.462, 6.263, 12.545], [8.435, 2.931, 7.175], [2.077, 8.558, 9.906], [5.123, 4.633, 11.543], [9.194, 8.817, 14.913], [3.113, 1.052, 10.778], [1.352, 7.004, 6.427], [7.817, 1.752, 6.19], [5.42, 7.312, 5.34], [9.778, 3.491, 6.475], [0.12, 9.728, 10.896], [3.579, 0.453, 5.984], [6.094, 9.892, 11.932], [2.006, 3.444, 6.365], [5.009, 8.997, 11.157], [9.753, 10.49, 5.833], [1.272, 7.04, 8.061], [4.436, 7.896, 12.181], [5.799, 8.831, 5.906], [3.813, 10.076, 10.998], [2.869, 7.014, 5.879], [2.57, 9.817, 13.513], [7.788, 0.97, 8.956], [6.238, 1.427, 8.745], [0.658, 9.84, 6.329], [7.636, 4.453, 10.475], [2.009, 0.063, 5.774], [9.281, 5.909, 8.889], [0.725, 9.852, 7.938], [7.996, 0.608, 10.488], [8.024, 0.721, 13.083], [3.978, 0.544, 7.562], [3.627, 3.347, 6.187], [9.931, 8.886, 12.095], [1.809, 0.754, 9.874], [5.976, 8.555, 7.499], [4.214, 4.76, 5.588], [7.401, 4.099, 7.698], [0.282, 7.513, 12.266], [5.936, 1.524, 14.388], [4.069, 1.975, 9.901], [6.711, 4.455, 11.827], [0.416, 5.954, 9.003], [7.64, 10.308, 11.818], [10.006, 9.446, 13.62], [1.164, 9.795, 9.521], [6.78, 5.751, 12.886], [4.566, 9.791, 5.423], [4.319, 6.324, 6.083], [7.152, 3.168, 12.716], [0.855, 5.811, 10.544], [6.865, 4.446, 21.128], [9.453, 2.693, 22.227], [4.202, 9.695, 22.22], [7.744, 4.07, 16.864], [9.455, 9.692, 22.224], [8.306, 0.946, 22.652], [5.456, 6.194, 20.644], [2.734, 6.195, 20.839], [1.619, 4.446, 21.131], [5.038, 2.898, 18.554], [1.582, 6.458, 16.816], [0.202, 2.788, 18.518], [9.452, 6.192, 22.226], [5.496, 4.449, 22.603], [6.642, 8.068, 19.01], [6.611, 5.837, 16.71], [0.246, 7.948, 22.593], [4.251, 4.819, 18.557], [8.471, 5.109, 15.243], [1.619, 7.946, 21.123], [9.227, 1.462, 17.795], [8.304, 4.446, 22.655], [9.418, 8.766, 18.21], [0.245, 4.441, 22.601], [6.394, 9.679, 16.882], [1.476, 1.206, 18.946], [4.46, 5.877, 12.995], [2.588, 6.109, 18.491], [1.036, 2.527, 16.664], [6.868, 7.941, 21.125], [6.085, 2.871, 16.761], [2.732, 2.698, 20.843], [6.72, 0.683, 18.992], [4.172, 1.005, 18.704], [4.251, 4.433, 14.344], [0.207, 2.688, 20.645], [2.574, 0.983, 17.301], [7.986, 6.192, 20.833], [3.304, 1.284, 14.913], [5.453, 2.704, 20.644], [6.869, 0.946, 21.125], [2.732, 9.696, 20.832], [0.602, 8.394, 17.348], [5.495, 0.947, 22.592], [4.602, 2.795, 15.312], [5.136, 9.643, 18.487], [8.306, 7.939, 22.652], [6.793, 4.316, 18.858], [7.981, 2.697, 20.838], [3.055, 7.949, 22.65], [9.568, 4.224, 17.538], [4.202, 2.697, 22.229], [1.659, 7.863, 18.988], [1.616, 0.945, 21.125], [0.228, 4.986, 13.191], [3.055, 0.944, 22.651], [1.085, 10.175, 16.589], [0.204, 9.697, 20.639], [5.496, 7.946, 22.596], [8.168, 10.241, 17.882], [7.043, 6.453, 14.776], [3.055, 4.449, 22.66], [4.204, 6.196, 22.229], [5.802, 6.283, 18.536], [5.455, 9.691, 20.636], [5.131, 7.078, 14.568], [10.087, 7.668, 15.614], [3.596, 2.783, 17.029], [0.211, 6.191, 20.646], [0.852, 1.475, 13.924], [0.246, 0.941, 22.599], [7.978, 9.693, 20.843], [8.851, 10.067, 15.871], [2.368, 8.427, 11.957], [8.35, 2.484, 15.093], [8.368, 8.853, 11.745], [10.165, 1.243, 15.616], [1.517, 4.406, 18.989], [4.227, 7.46, 18.238], [7.742, 8.243, 14.469], [4.993, 9.564, 14.997], [0.302, 5.002, 15.523]]}, "structure_after_r2SCAN": {"cell_angstrom": [10.5, 10.5, 28.0], "elements": "Si O Si O O Si Si O Si O O O O Si O Si O O O O Si O Si O O Si Si Si O O O O Si O O Si O O O Si O O O Si O Si O O O O O O O Si Si O O O O O O O Si Si Si O Si O O Si O O Hf Hf Hf Hf Hf O O O Hf Hf O Hf Hf O O O O O O Hf O O O O O O Hf Hf O Hf O O O O O O Hf O O O Hf O Hf O Hf Hf O O O O O Hf O Hf O O O O O Hf Hf O Hf Hf O O O O O O O O O Lu O O Lu O O O La La", "tags": "1111001010010000000001011110000101010010101000101011001100011111111100112221222221112211211212121111121211121212221211212212121212211221211121221111111111", "positions_angstrom": [[7.837, 5.123, 8.98], [2.817, 1.67, 12.225], [2.196, 0.942, 13.584], [3.648, 9.89, 16.784], [0.617, 8.298, 5.832], [5.634, 7.336, 8.512], [0.838, 5.924, 12.134], [6.863, 6.361, 8.962], [7.281, 2.013, 13.79], [8.092, 10.269, 7.908], [0.619, 5.64, 5.967], [5.262, 8.192, 9.808], [3.835, 1.949, 5.341], [0.667, 4.243, 6.797], [4.625, 6.351, 7.686], [8.202, 0.136, 6.313], [4.425, 3.103, 7.583], [7.179, 9.641, 5.501], [0.771, 4.534, 8.396], [8.822, 2.155, 8.542], [4.677, 1.736, 8.421], [2.397, 6.283, 12.55], [8.435, 2.931, 7.175], [2.089, 8.571, 9.878], [5.069, 4.68, 11.429], [9.09, 8.872, 14.829], [3.074, 1.08, 10.758], [1.352, 7.004, 6.427], [7.817, 1.752, 6.19], [5.42, 7.312, 5.34], [9.778, 3.491, 6.475], [0.09, 9.684, 10.839], [3.579, 0.453, 5.984], [6.044, 9.887, 11.885], [2.006, 3.444, 6.365], [4.943, 9.013, 11.12], [9.753, 10.49, 5.833], [1.272, 7.04, 8.061], [4.354, 7.916, 12.131], [5.799, 8.831, 5.906], [3.771, 10.107, 10.966], [2.869, 7.014, 5.879], [2.51, 9.846, 13.468], [7.788, 0.97, 8.956], [6.238, 1.427, 8.745], [0.658, 9.84, 6.329], [7.617, 4.435, 10.449], [2.009, 0.063, 5.774], [9.278, 5.91, 8.874], [0.725, 9.852, 7.938], [7.989, 0.602, 10.479], [7.949, 0.703, 13.058], [3.978, 0.544, 7.562], [3.627, 3.347, 6.187], [9.867, 8.859, 12.028], [1.769, 0.771, 9.86], [5.976, 8.555, 7.499], [4.214, 4.76, 5.588], [7.401, 4.099, 7.698], [0.188, 7.473, 12.209], [5.82, 1.494, 14.317], [4.047, 1.99, 9.884], [6.639, 4.445, 11.763], [0.413, 5.954, 8.998], [7.59, 10.29, 11.79], [9.937, 9.443, 13.535], [1.159, 9.798, 9.512], [6.736, 5.727, 12.822], [4.566, 9.791, 5.423], [4.319, 6.324, 6.083], [7.0, 3.121, 12.626], [0.858, 5.796, 10.528], [6.765, 4.566, 21.003], [9.352, 2.813, 22.102], [4.102, 9.815, 22.094], [7.637, 4.151, 16.787], [9.355, 9.812, 22.099], [8.206, 1.066, 22.527], [5.356, 6.314, 20.518], [2.634, 6.315, 20.714], [1.518, 4.566, 21.006], [4.925, 3.009, 18.442], [1.535, 6.577, 16.691], [0.095, 2.885, 18.417], [9.352, 6.312, 22.101], [5.396, 4.568, 22.478], [6.566, 8.189, 18.879], [6.533, 5.934, 16.607], [0.146, 8.068, 22.468], [4.164, 4.939, 18.429], [8.39, 5.146, 15.158], [1.519, 8.066, 20.998], [9.122, 1.542, 17.702], [8.204, 4.566, 22.53], [9.338, 8.86, 18.1], [0.145, 4.561, 22.475], [6.271, 9.774, 16.772], [1.382, 1.321, 18.822], [4.407, 5.892, 12.917], [2.505, 6.219, 18.384], [0.91, 2.649, 16.54], [6.768, 8.061, 20.999], [5.983, 2.956, 16.654], [2.632, 2.818, 20.718], [6.62, 0.794, 18.868], [4.074, 1.114, 18.573], [4.212, 4.436, 14.228], [0.107, 2.808, 20.52], [2.474, 1.084, 17.184], [7.886, 6.312, 20.708], [3.165, 1.345, 14.866], [5.353, 2.824, 20.518], [6.769, 1.066, 21.0], [2.631, 9.816, 20.706], [0.518, 8.494, 17.245], [5.395, 1.067, 22.466], [4.519, 2.819, 15.222], [5.018, 9.742, 18.383], [8.206, 8.058, 22.527], [6.69, 4.42, 18.746], [7.881, 2.817, 20.713], [2.955, 8.069, 22.525], [9.448, 4.325, 17.475], [4.102, 2.817, 22.104], [1.577, 7.981, 18.865], [1.516, 1.065, 21.0], [0.185, 4.956, 13.161], [2.955, 1.064, 22.525], [0.97, 10.279, 16.478], [0.104, 9.817, 20.514], [5.396, 8.066, 22.471], [8.056, 10.31, 17.79], [6.988, 6.496, 14.683], [2.955, 4.569, 22.535], [4.104, 6.316, 22.104], [5.716, 6.402, 18.423], [5.354, 9.811, 20.511], [5.067, 7.086, 14.474], [9.97, 7.729, 15.549], [3.487, 2.897, 16.913], [0.111, 6.311, 20.521], [0.726, 1.447, 13.808], [0.146, 1.061, 22.474], [7.878, 9.813, 20.717], [8.741, 10.131, 15.767], [2.282, 8.437, 11.947], [8.223, 2.514, 15.004], [8.309, 8.831, 11.661], [10.051, 1.322, 15.528], [1.413, 4.524, 18.852], [4.151, 7.579, 18.129], [7.649, 8.297, 14.355], [4.874, 9.572, 14.924], [0.226, 5.064, 15.514]]}, "run_times": ["melt and quench of 2 cells with the learned potential PET-MAD, 64 runs (154 atoms): 2,233 to 4,545 s each on 4 vCPUs (AMD EPYC, Intel Xeon).", "r²SCAN relaxation, 128 runs (154 atoms): 103 to 852 s each on 16 vCPUs (AMD EPYC, Intel Xeon).", "HSE06 single point, 4 runs (154 atoms): 422 to 694 s each on 16 vCPUs (AMD EPYC)."]}